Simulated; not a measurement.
{"film": "hydrogenated amorphous silicon, with 10% H", "guest": "Sb", "method": "Plane-wave PAW DFT in our DFT code, at Γ, in fixed periodic cells with one added atom of the guest. Many starts were proposed by a learned potential, and r²SCAN found every structure here, with a cutoff of 330 eV, coarse grids and a held total spin. Energies are single points at those structures, with a free spin and the program's search for lower electronic states, in r²SCAN, r²SCAN+rVV10 and PBEsol at 570 eV, and in HSE06 and DD-PBE0 at 510 eV. (The cutoffs are smooth, and the program's warnings quote their upper ends, 10% higher.) Another method may prefer another site, spin or path than r²SCAN's. DD-PBE0 is PBE0 with 1/ε∞ of exact exchange, here 0.09. A full shell with a wide gap was tested for a magnetic state only in r²SCAN. There is no spin–orbit coupling, and no thermal or zero-point term. A cell's highest filled and lowest empty Kohn–Sham levels are given where they lie at the guest, shifted for its images, which can put them outside the gap.", "cells": "The film is modelled by 6 periodic cells, with no surface, which were chosen from 20 for a low energy, a wide gap and few dangling bonds. First learned NEP potentials quenched them from the melt at a median rate of about 20 K/ps and a chosen density, with springs against gas molecules, and the learned PET-MAD-S 1.6 annealed those. r²SCAN, in an earlier build of our DFT code, then aged each by keeping whichever of over 100 local disturbances lowered it, and r²SCAN+rVV10 relaxed it to zero stress. This record uses 3 of them.", "check_against_measurements": "We found no measured energy of solution or charge level to check these against. Ten ions' bonds in silica, two silicate glasses and As₂Se₃ were a mean of 3.7% from those in X-ray absorption, and mostly too long, which missed our mark of 3%. The measured ions have compensating charges nearby, which these lack, and six are in a glass of another composition.", "known_errors": "Cells scatter by a median 0.14 eV, and in 10 trials another seed's first search moved the stablest energy by a mean of 0.15 eV (each about 6% of a typical one), and at worst by 0.65 eV. In cells four times as large, 9 energies at charge +1 moved by a mean of 0.02 eV (about 1%), 16 at +2 by 0.10 eV (2%), and 10 at higher charges by 0.25 eV (5%), and at worst by 0.53 eV. About a tenth of charged sites have a potential that is centred away from the guest, and can be further off. VASP's r²SCAN, at the same structures, differed from 21 energies of solution by a mean of 0.04 eV (1.5%). A search twice as hard found a site over 0.1 eV lower for 16 of 81 charges, and ended that much higher for 3. Real films have rarer and deeper sites, and other defects, than a few small cells do, and their density may differ.", "film_alone": {"atoms_in_a_cell": {"H": 12, "Si": 108}, "density_g_per_cm3": 2.16, "r²SCAN_permittivity_at_Γ_as_a_median_of_three_cells": {"static": 11.52, "optical": 11.04}, "gap_at_Γ_eV": {"r²SCAN": 1.27, "r²SCAN+rVV10": 1.26, "PBEsol": 1.04, "HSE06": 1.65, "DD-PBE0": 1.51}}, "definitions": "An energy of solution is that of moving one atom from its own crystal (rhombohedral Sb, relaxed in each semilocal method on a dense mesh), or from the vacuum, to the lowest site found in a cell. Any electrons go to or from the middle of that method's gap. A real contact sets another Fermi level, and each eV higher adds the charge × 1 eV, so a negative energy needn't mean that the metal dissolves. A charge is the whole cell's, and needn't be the guest's oxidation state. Its images are corrected by Kumagai and Oba's scheme. Charges from −1 to +5 were tried. A learned potential relaxed over 100 starts in a cell, in its voids and its bonds, and at each charge r²SCAN relaxed the lowest few and some others. In cell 2 r²SCAN also started from low sites found there for Ba. The guest replaces no atom, so a slow reaction with the film could end lower. A charge has values only if r²SCAN leaves no loose electron, hole or spin in the film in at least half of the cells, though the film's own bonds may take up or give a pair of electrons. A level under 0 or over the gap lies in a band. Two of the film's atoms count as bonded up to 0.33 Å over their covalent radii's sum, unless both are Si, Ge, B or P and they share two or more N, O or C neighbours. A bond is listed as broken or made only if their distance also changes by over 0.5 Å, and a metal's contacts with metals, Si or Ge aren't listed.", "stablest_charge_at_mid-gap": {"r²SCAN": "−1", "r²SCAN+rVV10": "−1", "PBEsol": "−1", "HSE06": "−1", "DD-PBE0": "−1"}, "its_mean_energy_of_solution_eV": {"from_its_crystal": {"r²SCAN": -0.2, "r²SCAN+rVV10": -0.35, "PBEsol": -0.33}, "from_the_free_atom": {"r²SCAN": -2.74, "r²SCAN+rVV10": -3.14, "PBEsol": -3.43, "HSE06": -2.6, "DD-PBE0": -2.72}}, "references'_moments_μB": {"the_free_atom": 3.0}, "mean_charge_levels_over_the_valence_edge_eV": {"r²SCAN": {"+1/−1": 0.6}, "r²SCAN+rVV10": {"+1/−1": 0.59}, "PBEsol": {"+1/−1": 0.46}, "HSE06": {"+1/−1": 0.81}, "DD-PBE0": {"+1/−1": 0.72}}, "methods_agree_on": {"the_stablest_charge": true, "the_sign_from_its_crystal": true, "the_sign_from_the_free_atom": true}, "by_charge": {"−1": {"mean_from_its_crystal_eV": {"r²SCAN": -0.2, "r²SCAN+rVV10": -0.35, "PBEsol": -0.33}, "mean_from_the_free_atom_eV": {"r²SCAN": -2.74, "r²SCAN+rVV10": -3.14, "PBEsol": -3.43, "HSE06": -2.6, "DD-PBE0": -2.72}, "r²SCAN_lowest_sites": {"cell 1": {"from_its_crystal_eV": -0.7, "charge_correction_in_that_eV": 0.13, "film's_bonds_changed": {"broken": {"Si–Si": 2}, "made": {"Si–Si": 1}}, "neighbours_Å": "Si 2.61, Si 2.62, Si 2.75", "cell's_moment_μB": 0, "atoms_within_3.6_Å_of_the_guest_xyz": "Si 2.27 -1.01 0.81; Si 1.15 2.17 -0.90; Si 0.07 1.24 2.45; H -0.76 -0.62 -2.89; H -1.25 -2.71 1.19; H -3.07 -0.70 0.77; H -2.96 -0.20 -1.57; H 0.77 -3.21 -1.10; Si 2.09 2.48 1.27"}, "cell 2": {"from_its_crystal_eV": 0.64, "charge_correction_in_that_eV": 0.14, "film's_bonds_changed": {"broken": {"Si–Si": 1}}, "neighbours_Å": "Si 2.52, Si 2.58, Si 2.91, Si 3.06", "cell's_moment_μB": 0, "atoms_within_3.6_Å_of_the_guest_xyz": "Si 0.24 2.48 0.35; Si 2.58 -0.07 -0.07; Si -0.36 -1.00 2.71; Si -2.49 -0.51 1.70; Si 2.16 -2.33 -0.30; Si 0.87 2.63 -1.87; Si 0.00 0.96 -3.23; Si 0.49 -2.90 -1.85; Si 1.34 -2.63 2.02"}, "cell 3": {"from_its_crystal_eV": -0.54, "charge_correction_in_that_eV": 0.13, "film's_bonds_changed": {"broken": {"Si–Si": 2}, "made": {"Si–Si": 1}}, "neighbours_Å": "Si 2.60, Si 2.67, Si 2.87", "cell's_moment_μB": 0, "atoms_within_3.6_Å_of_the_guest_xyz": "Si 2.31 0.14 -1.19; Si -1.24 1.74 -1.60; H -1.99 -0.31 1.95; Si 0.62 1.32 2.47; H -0.09 2.19 -2.46; H -0.37 -3.35 0.61; Si -1.74 0.80 2.91; H -3.56 -0.27 0.19"}}}, "+1": {"mean_from_its_crystal_eV": {"r²SCAN": -0.12, "r²SCAN+rVV10": -0.28, "PBEsol": -0.21}, "mean_from_the_free_atom_eV": {"r²SCAN": -2.66, "r²SCAN+rVV10": -3.07, "PBEsol": -3.31, "HSE06": -2.56, "DD-PBE0": -2.64}, "r²SCAN_lowest_sites": {"cell 1": {"from_its_crystal_eV": -0.83, "charge_correction_in_that_eV": 0.08, "film's_bonds_changed": {"broken": {"Si–Si": 4}, "made": {"Si–Si": 2}}, "neighbours_Å": "Si 2.58, Si 2.63, Si 2.68", "cell's_moment_μB": 0, "atoms_within_3.6_Å_of_the_guest_xyz": "Si -0.40 0.80 2.43; Si 2.02 -1.40 0.93; Si 1.20 2.31 -0.63; H -1.08 -1.15 -2.86; H 1.70 0.25 -2.81; H -3.26 -1.13 0.82; H -1.46 -3.05 1.17"}, "cell 2": {"from_its_crystal_eV": 0.84, "charge_correction_in_that_eV": 0.09, "film's_bonds_changed": {"broken": {"Si–Si": 1}}, "neighbours_Å": "Si 2.55, Si 2.64, Si 3.01, Si 3.03", "cell's_moment_μB": 0, "atoms_within_3.6_Å_of_the_guest_xyz": "Si 0.33 2.43 0.68; Si 2.62 -0.23 0.23; Si -2.30 -0.66 1.83; Si 0.07 0.75 -2.93; Si 0.99 2.51 -1.54; Si -0.24 -1.17 3.08; Si 2.23 -2.49 -0.03; Si 0.58 -3.09 -1.59"}, "cell 3": {"from_its_crystal_eV": -0.38, "charge_correction_in_that_eV": 0.07, "film's_bonds_changed": {"broken": {"Si–Si": 3}, "made": {"Si–Si": 2}}, "neighbours_Å": "Si 2.62, Si 2.62, Si 2.69", "cell's_moment_μB": 0, "atoms_within_3.6_Å_of_the_guest_xyz": "Si 0.60 1.29 2.20; Si 2.34 0.22 -1.16; Si -1.25 1.83 -1.53; H -2.01 -0.20 2.02; H -0.08 2.27 -2.37; H -0.37 -3.24 0.72; H -0.06 -2.31 -2.65; Si -1.70 0.91 2.97"}}}}, "charges_with_no_value": {"0": "In r²SCAN much of the spin lies in the film, away from the guest, in most or all of the cells.", "+2": "In r²SCAN a hole lies in the film, or in a new bond between its anions, in most or all of the cells.", "+3": "In r²SCAN a hole lies in the film, or in a new bond between its anions, in most or all of the cells.", "+4": "In r²SCAN a hole lies in the film, or in a new bond between its anions, in most or all of the cells.", "+5": "In r²SCAN a hole lies in the film, or in a new bond between its anions, in most or all of the cells."}, "doubts": ["Some of these results are doubtful; see the notes after them."], "notes_on_the_results": {"doubts": ["No lower charge than the stablest was tried.", "The search found the cell lower at mid-gap at charge 0, which has no value.", "At charge −1 in cell 2, the program questions the state or energy in DD-PBE0 (gap_may_close).", "At charge −1 in cell 3, a site that was lower only by the film's own settling was passed over.", "At charge +1 in cell 2, in PBEsol, a hole lies in the film, or in a new bond between its anions.", "At charge +1 in cell 2, the program questions the state or energy in DD-PBE0 (gap_may_close).", "At charge +1 in cell 3, a site that was lower only by the film's own settling was passed over.", "At charge +1 in cell 3, the film ends 0.25 eV lower in r²SCAN once the guest is taken out again, and that gain isn't counted.", "At charge +1, the cells' sites rank quite differently in PBEsol than in r²SCAN, so the mean there is probably too high, and its levels unsure."]}, "run_times": ["the guest's starting places, by geometry alone, 3 runs: 27 to 28 s each on 4 vCPUs (Intel Xeon).", "relaxations with a learned potential, and not DFT, 42 runs (121 atoms): 4 to 23 s each on one shared H100.", "relaxations at each charge, in r²SCAN at the searches' cutoff, in our DFT code, 3 runs (121 atoms): 3,456 to 12,558 s each on 8 vCPUs (AMD EPYC, Intel Xeon).", "single points in r²SCAN, then r²SCAN+rVV10, then PBEsol, with the search for lower states, in our DFT code, 9 runs (120 to 121 atoms): 88 to 217 s each on 8 vCPUs (AMD EPYC, AMD EPYC 9755, Intel Xeon 6975P-C).", "single points in HSE06, then DD-PBE0, with the search for lower states, in our DFT code, 3 runs (120 atoms): 24 to 35 s each on one H200.", "relaxations of the film with the guest taken out, in r²SCAN at the searches' cutoff, in our DFT code, 6 runs (120 atoms): 448 to 1,523 s each on 4 vCPUs (AMD EPYC 9755).", "single points in r²SCAN, with the search for lower states, in our DFT code, 5 runs (120 atoms): 73 to 247 s each on 8 vCPUs (AMD EPYC 9755).", "single points in HSE06, then DD-PBE0, with the search for lower states, in our DFT code, 5 runs (121 atoms): 26 to 43 s each on one H100.", "relaxations at each charge, in r²SCAN at the searches' cutoff, in our DFT code, 3 runs (121 atoms): 564 to 1,285 s each on 4 vCPUs (AMD EPYC 9755).", "single points in HSE06, then DD-PBE0, with the search for lower states, in our DFT code (121 atoms): 671 s on 16 vCPUs (Intel Xeon 6975P-C).", "the free atom in r²SCAN, in our DFT code (1 atoms): 38 s on 8 vCPUs (AMD EPYC).", "the free atom in r²SCAN+rVV10, in our DFT code (1 atoms): 64 s on 8 vCPUs (AMD EPYC).", "the free atom in PBEsol, in our DFT code (1 atoms): 25 s on 8 vCPUs (AMD EPYC).", "the free atom in HSE06, in our DFT code (1 atoms): 30 s on 8 vCPUs (AMD EPYC).", "the free atom in DD-PBE0, in our DFT code (1 atoms): 43 s on 8 vCPUs (Intel Xeon).", "the guest's own crystal, relaxed in r²SCAN, in our DFT code (2 atoms): 23 s on 8 vCPUs (AMD EPYC).", "the guest's own crystal, relaxed in r²SCAN+rVV10, in our DFT code (2 atoms): 21 s on 8 vCPUs (AMD EPYC).", "the guest's own crystal, relaxed in PBEsol, in our DFT code (2 atoms): 15 s on 8 vCPUs (AMD EPYC)."]}